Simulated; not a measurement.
{"formula": "BeAlSiO4(OH)", "space_group": "P2_1/c", "property": "relaxed structure and ground state", "method": {"name": "LDA", "program": "dft", "in_general": "The crystal is relaxed with density functional theory in a plane-wave PAW code, using LDA, the local density approximation, with spin. DFT starts from a learned potential's guess (PET-MAD or PET-OMat) where that lies near the starting structure, and from the starting structure too where the guess goes far. A few collinear magnetic orders are tried wherever a moment survives, and the relaxation keeps the starting symmetry unless such an order lowers it. All this is at 0 K, for perfectly ordered crystals, without zero-point energy, spin–orbit coupling, a Hubbard U or long-range dispersion forces.", "caveats": ["Its PAW files were made for PBE, and in tests two programs' LDA formation energies typically differed by 0.01 eV per atom, and by 0.02 in oxides."]}, "values": {"volume_Å3_per_atom": 8.44, "density_g_per_cm3": 3.17, "formation_energy_eV_per_atom": -2.918, "band_gap_eV": 5.61, "least_direct_gap_eV": 5.76, "magnetic_order": "none"}, "structure": {"cell": {"a": 4.584, "b": 14.193, "c": 4.743, "beta": 100.15}, "sites": [["Be", "4e", 0.0437, 0.1991, 0.3275], ["Al", "4e", 0.4587, 0.5554, 0.2477], ["H", "4e", 0.5214, 0.2056, 0.4823], ["Si", "4e", 0.0364, 0.6002, 0.6766], ["O", "4e", 0.0319, 0.7008, 0.8453], ["O", "4e", 0.1506, 0.6227, 0.376], ["O", "4e", 0.2627, 0.5312, 0.8816], ["O", "4e", 0.2918, 0.0536, 0.8985], ["O", "4e", 0.3807, 0.1691, 0.3443]], "relaxed_in": "LDA", "starting_structure": "a measured one from the Crystallography Open Database", "before_relaxation": {"space_group": "P2_1/c", "cell": {"a": 4.634, "b": 14.322, "c": 4.78, "beta": 100.31}, "sites": [["Be", "4e", 0.0429, 0.1994, 0.3259], ["Al", "4e", 0.4571, 0.5553, 0.2488], ["H", "4e", 0.489, 0.198, 0.437], ["Si", "4e", 0.0364, 0.6003, 0.6775], ["O", "4e", 0.0248, 0.6998, 0.8431], ["O", "4e", 0.1521, 0.623, 0.38], ["O", "4e", 0.263, 0.5324, 0.8818], ["O", "4e", 0.2887, 0.0531, 0.8994], ["O", "4e", 0.3794, 0.168, 0.3404]]}}, "measured": ["Measured at an unlisted temperature: a = 4.634 Å, b = 14.322 Å, c = 4.780 Å and β = 100.31° (Hazen et al., American Mineralogist 71, 977, 1986; COD 9001014). The relaxed volume is 2.7% smaller. In the measured cell, the relaxed fractional coordinates put every atom but H within 0.04 Å of its measured place, and every H within 0.27 Å. A measured place of H is often rough, above all where it was found with X-rays, which hardly see H and put it too near the atom that it is bonded to."], "notes_on_the_results": {"notes": ["Relaxed BeAlSiO₄(OH): space group P2_1/c, 36 atoms in the primitive cell, 8.44 Å³ per atom, 3.17 g/cm³", "Neighbours: Be has 4 O (1 at 1.59, 1 at 1.61 and 2 at 1.65 Å) [BeO₄ tetrahedron, angles 104 to 113°]. Al has 6 O at 1.84 to 1.95 Å [AlO₆ octahedron, angles 80 to 100°]. H has 1 O at 0.98 Å, and faces 1 O at 2.07 Å (O–H···O 137°). Si has 4 O (2 at 1.62, 1 at 1.63 and 1 at 1.64 Å) [SiO₄ tetrahedron]. O1 has 1 Si at 1.64 Å and 2 Be at 1.65 Å. O2 has 1 Be at 1.61 Å, 1 Si at 1.63 Å and 1 Al at 1.89 Å. O3 and O4 have 1 Si at 1.62 Å and 2 Al at 1.84 to 1.95 Å. O5 has 1 H at 0.98 Å, 1 Be at 1.59 Å and 1 Al at 1.86 Å. The shortest Be–Si distance is 2.74 Å, Be–Be 2.78 Å, Al–Al 2.83 Å, Be–Al 3.05 Å, Al–Si 3.10 Å and Si–Si 3.29 Å.", "DFT ends in this structure both from the starting structure and from a learned potential's guess.", "Formation energy: −2.918 eV per atom, from hcp Be (space group P6_3/mmc), fcc Al (space group Fm-3m), H₂ molecules, Si (space group Fd-3m) and O₂ molecules.", "Magnetism: no moments survive from a start with parallel spins.", "Band gap (LDA): 5.61 eV, indirect, from the zone-boundary point k = (0, 0, 0.5) to Γ. The least direct gap is 5.76 eV, at Γ. Here k is in the reciprocal axes of the conventional cell."]}, "run_times": {"this_calculation": ["The learned potential PET-MAD, first guess at the structure, which DFT may not use (36 atoms): 20 s on 4 vCPUs (AMD EPYC).", "LDA single point, 2 runs (36 atoms, 30 k-points, spin-polarised): 27 to 28 s each on 4 vCPUs (Intel Xeon).", "LDA single point (36 atoms, 128 k-points): 11 s on 16 vCPUs (Intel Xeon).", "LDA relaxation, 2 runs (36 atoms): 8 s (30 k-points, 6 steps) and 16 s (24 k-points, 7 steps) on 16 vCPUs (Intel Xeon).", "LDA single point with band energies (36 atoms, 30 k-points, bands at 81 k-points): 8 s on 16 vCPUs (AMD EPYC).", "LDA single point with band energies (36 atoms, 30 k-points, bands at 20 k-points): 15 s on 4 vCPUs (Intel Xeon).", "Together these used 17 vCPU-minutes."]}}